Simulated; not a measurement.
{"formula": "VPd6Ag", "space_group": "P4/mmm", "property": "relaxed structure and formation energy", "method": {"name": "r²SCAN", "program": "dft", "known_error": "On magnetic metals in our tests, it missed measured formation enthalpies by 0.08 eV per atom and volumes by 2% on average. Its competing phases and elements may have used any of our builds. Put on one zero, their energies agreed within 0.13 meV per atom in nine of ten, but about one magnetic run in fifty ended in another state."}, "notes": ["A learned potential took the relaxation's first steps, and DFT finished it. No distortion of lower symmetry was looked for, except any that an order of spins or orbitals brings, so the crystal may be unstable against one.", "The hull is built from a list of measured and predicted phases of these elements, in the same method. Most of those were relaxed by a learned potential and then loosely by DFT, which in a few left the potential's cell as it was.", "In our tests the cohesive energies of 22 transition metals missed by 0.4 eV per atom on average, and a compound carries its elements' errors in proportion.", "The states at the Fermi level are averaged over about 0.1 eV.", "A label such as Pd1 counts that element's sites, in the structure's order.", "The formation energy is relative to bcc V, fcc Pd (ferromagnetic in r²SCAN, unlike the real metal; the moments lower that metal by about 10 meV per Pd atom) and fcc Ag.", "Our list of phases has no other structure of this formula, so none was compared.", "r²SCAN can give a metal moments that are too large, or that the real one lacks, and can choose the wrong order."], "structure": {"cell": {"a": 3.903, "c": 7.853}, "sites": [["V", "1a", 0, 0, 0], ["Pd", "1c", 0.5, 0.5, 0], ["Pd", "1d", 0.5, 0.5, 0.5], ["Pd", "4i", 0, 0.5, 0.2381], ["Ag", "1b", 0, 0, 0.5]], "relaxed_in": "r²SCAN", "before_relaxation": {"source": "a calculated one from the Alexandria database", "space_group": "P4/mmm", "cell": {"a": 3.944, "c": 7.87}, "sites": [["V", "1a", 0, 0, 0], ["Pd", "1c", 0.5, 0.5, 0], ["Pd", "1d", 0.5, 0.5, 0.5], ["Pd", "4i", 0, 0.5, 0.2357], ["Ag", "1b", 0, 0, 0.5]]}}, "values": {"formation_energy_eV_per_atom": -0.18, "energy_above_hull_meV_per_atom": 7, "cohesive_energy_eV_per_atom": 4.2, "band_gap_eV": 0.0, "states_at_fermi_level_per_eV_per_atom": 0.94, "unenhanced_sommerfeld_coefficient_mJ_per_K2_per_mol_of_atoms": 2.22, "density_g_per_cm3": 11.07, "volume_Å3_per_atom": 14.95, "magnetic_order": "antiferromagnetic", "kind_of_order_is_decided_in_this_method": true, "net_moment_μB_per_formula_unit": 0.0, "dimensions_of_bonding": 3, "is_polar": false, "nearest_neighbours_Å": {"Pd–Pd": 2.7, "V–Pd": 2.7, "Pd–Ag": 2.76}, "neighbours": {"V": "12 Pd (8 at 2.70 and 4 at 2.76 Å) [cuboctahedron]", "Pd1": "8 Pd at 2.70 Å and 4 V at 2.76 Å [cuboctahedron]", "Pd2": "4 Ag at 2.76 Å and 8 Pd at 2.84 Å [cuboctahedron]", "Pd3": "2 V at 2.70 Å, 8 Pd (2 at 2.70, 4 at 2.76 and 2 at 2.84 Å) and 2 Ag at 2.84 Å [cuboctahedron]", "Ag": "12 Pd (4 at 2.76 and 8 at 2.84 Å) [cuboctahedron]"}, "shortest_distances_of_other_pairs_Å": {"V–V": 3.9, "Ag–Ag": 3.9, "V–Ag": 3.93}, "lowest_mixture_of_other_formulas": [{"formula": "VPd5", "space_group": "Cmmm", "share_of_atoms": 0.75, "formation_energy_eV_per_atom": -0.224, "structure_is_from": "Alexandria"}, {"formula": "PdAg", "space_group": "R-3m", "share_of_atoms": 0.25, "formation_energy_eV_per_atom": -0.076, "structure_is_from": "the Materials Project"}], "energy_above_that_mixture_meV_per_atom": 7}, "run_times": {"relaxation_and_ground_state": ["The learned potential PET-OMat, first guess at the structure, which DFT may not use (8 atoms): 7 s on 4 vCPUs (AMD EPYC).", "r²SCAN single point, 10 runs: from 11 s (8 atoms, 64 k-points, spin-polarised) to 42 s (8 atoms, 810 k-points, spin-polarised) on 4 vCPUs (AMD EPYC), summing to 4.3 min.", "r²SCAN single point, 3 runs (16 atoms, spin-polarised): from 18 s (250 k-points, light settings) to 21 s (392 k-points) on 16 vCPUs (AMD EPYC), summing to 59 s.", "r²SCAN relaxation, 2 runs (spin-polarised): 14 s (8 atoms, 294 k-points, 5 steps) and 23 s (16 atoms, 150 k-points, 4 steps) on 16 vCPUs (AMD EPYC).", "r²SCAN single point with band energies (16 atoms, 392 k-points, bands at 100 k-points, spin-polarised): 41 s on 16 vCPUs (AMD EPYC).", "Together these used 54 vCPU-minutes."]}}